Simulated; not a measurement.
{"formula": "Cs2Sc2UTe6", "space_group": "C2/m", "property": "electric field gradients and quadrupole couplings", "method": {"name": "r²SCAN+rVV10", "program": "dft", "known_error": "In our tests on 74 crystals, none a known magnet or with a U, 83 quadrupole couplings lay typically 10% from the measured ones, but small ones can be far off, and in four salts with nearly degenerate d orbitals Fe's Mössbauer splittings were mostly 1.6 to 3 times too large."}, "notes": ["The gradients are for atoms at rest. Vzz is the tensor's principal value of largest size. A coupling is the size of eQVzz/h, for the isotope's tabulated quadrupole moment Q (Stone, IAEA, INDC(NDS)-0833, 2021). A site's number counts its element's sites in the structure's order.", "Spin–orbit coupling is left out, which can move the gradients at and beside U and Te. In our tests it moved some heavy elements' by next to nothing, and Bi's in Bi₂Se₃ by over half.", "The gradients are those of the magnetic state, whose order, uneven filling of the orbitals or slight distortion can give a site a gradient or an asymmetry that the structure's symmetry forbids. Where it makes a site's atoms differ, the largest is given. An NQR line leaves out the hyperfine field of that order, which would split it.", "The remaining notes are on the crystal's structure and ground state.", "A partly filled 5f shell has several states in r²SCAN, and a calculation can end in one that is up to 0.1 eV per atom above the lowest, with another gap and another ranking of the magnetic orders.", "The ground state's moments on uranium are the spins alone, without the orbital moments that spin–orbit coupling brings. The real moments on uranium, and their order, may be quite different, or they may vanish.", "Spin–orbit coupling, which is left out, splits the 5f bands of uranium, and may change the band gap markedly.", "With moments on an open 5f shell, the gap in r²SCAN+rVV10 was typically one to two thirds of HSE06's in our tests, both without spin–orbit coupling, which may narrow them.", "r²SCAN+rVV10 can choose the wrong magnetic order, or give one to a crystal that really has none."], "caution": "Some of these results are doubtful; see the notes after them.", "structure": {"cell": {"a": 7.45, "b": 12.844, "c": 9.339, "beta": 104.75}, "sites": [["Cs", "4g", 0, 0.1638, 0], ["Sc", "4h", 0, 0.3331, 0.5], ["U", "2c", 0, 0, 0.5], ["Te", "4i", 0.2881, 0, 0.3149], ["Te", "8j", 0.2341, 0.1706, 0.685]], "relaxed_in": "r²SCAN+rVV10", "starting_structure": "a calculated one from the Alexandria database"}, "values": {"sites": {"Cs": {"Vzz_1e21_V_per_m2": -9.61, "asymmetry": 0.11, "isotope": "133Cs", "quadrupole_coupling_size_MHz": 0.797, "highest_NQR_line_MHz": 0.171}, "Sc": {"Vzz_1e21_V_per_m2": -0.34, "asymmetry": 0.19, "Vzz_axis": "along c", "isotope": "45Sc", "quadrupole_coupling_size_MHz": 1.79, "highest_NQR_line_MHz": 0.381}, "U": {"Vzz_1e21_V_per_m2": null}, "Te1": {"Vzz_1e21_V_per_m2": 4.76, "asymmetry": 0.91}, "Te2": {"Vzz_1e21_V_per_m2": -5.53, "asymmetry": 0.65}}}, "ground_state": {"method": "r²SCAN+rVV10", "program": "dft", "energy_above_hull_meV_per_atom": 8, "magnetic_order": "antiferromagnetic", "kind_of_order_is_decided_in_this_method": false}, "notes_on_the_results": {"notes": ["In 10²¹ V/m², Vzz comes out as +4.36 (asymmetry 0.21) at U. That isn't given as a value, since the f shell may be partly filled, and this calculation can't be relied on for which of its orbitals are filled.", "Where the asymmetry is near 1, Vzz's sign and axis say little.", "The remaining notes are on the crystal's structure and ground state.", "The magnetic order is undecided, since the orders that were compared may have ended in different structures or states."]}, "run_times": {"this_property": ["r²SCAN+rVV10 single point with electric field gradients (22 atoms, 48 k-points, spin-polarised): 8.2 min on 16 vCPUs (Intel Xeon)."]}}